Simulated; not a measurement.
{"formula": "Ag2TeCl6", "space_group": "R-3", "property": "band gap", "method": {"name": "HSE06, without phonons or spin–orbit coupling, but for the values that name the coupling", "program": "dft", "known_error": "In our tests on 80 compounds of Cu or Ag, HSE06 missed the measured gap by 0.35 eV on average, and was usually too narrow."}, "notes": ["HSE06's band edges were sought on its k-mesh, at points where the ground state's bands lie at or near their edges, and where its own levels pointed to a narrower gap. So a place that symmetry doesn't fix is usually taken from those bands, and is only rough.", "The change that spin–orbit coupling makes to the gap is from HSE06 made self-consistent with it.", "Coordinates of k are in the reciprocal axes of the conventional cell."], "caution": "The crystal's structure or ground state is in some doubt; see the notes after the results.", "structure": {"cell": {"a": 6.751, "c": 17.064}, "sites": [["Ag", "6c", 0, 0, 0.3057], ["Te", "3a", 0, 0, 0], ["Cl", "18f", 0.0292, 0.3275, 0.0847]], "relaxed_in": "r²SCAN+rVV10", "starting_structure": "a calculated one, made by putting other elements into a structure from the Materials Project or the Crystallography Open Database and relaxing it with the learned potential PET-OMat"}, "values": {"band_gap_eV": 3.45, "gap_type": "indirect", "valence_top_at": "zone-boundary point k = (0, 0.5, 1)", "conduction_bottom_at": "near k = (0, 0, 0.67)", "least_direct_gap_eV": 3.56, "least_direct_gap_at": "zone-boundary point k = (0, 0, 1.5)", "band_gap_with_spin_orbit_eV": 3.14, "least_direct_gap_with_spin_orbit_eV": 3.3}, "ground_state": {"method": "r²SCAN+rVV10", "program": "dft", "energy_above_hull_meV_per_atom": 21, "band_gap_eV": 2.71, "band_gap_with_spin_orbit_eV": 2.41, "magnetic_order": "none"}, "notes_on_the_results": {"notes": ["The remaining notes are on the crystal's structure and ground state.", "The crystal's relaxation moved far from the starting structure."]}, "run_times": {"this_property": ["HSE06 single point with band energies, 2 runs (9 atoms): 12 s (16 k-points, bands at 3 k-points) and 17 s (50 k-points, bands at 6 k-points) on 16 vCPUs (AMD EPYC).", "HSE06+SOC single point with band energies (9 atoms, 16 k-points, bands at 3 k-points): 65 s on 16 vCPUs (Intel Xeon 6975P-C).", "Together these used 25 vCPU-minutes."]}}